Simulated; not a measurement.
{"formula": "CuZn3", "space_group": "P6_3/mmc", "property": "Bader charges", "method": {"name": "r²SCAN, with Bader's analysis of the density", "program": "our DFT code", "known_error": "In our tests on over 100 crystals, our DFT code's and VASP's mean charges of an element differed by 0.01 e in the median, and by about 0.3 e at most, in perchlorates, where our DFT code's match a calculation with all the electrons."}, "notes": ["A Bader charge is not an oxidation state: in a salt it's usually smaller, and in an alloy it also counts how the atoms share the space.", "Our own script averages the atoms' charges, and gives any maximum of the density on a bond between two like atoms of a non-metal or metalloid to those atoms.", "Electrons between the atoms, as in an electride, count as an atom's unless the density has a maximum there."], "values": {"mean_charges_e": {"Cu": -0.2, "Zn": 0.07}, "mean_basin_volumes_Å3": {"Cu": 13.2, "Zn": 13.1}}, "structure": {"cell": {"a": 5.34, "c": 4.251}, "sites": [["Cu", "2c", "1/3", "2/3", 0.25], ["Zn", "6h", 0.8307, 0.6614, 0.25]], "relaxed_in": "r²SCAN", "starting_structure": "a calculated one from the Materials Project"}, "ground_state": {"method": "r²SCAN", "program": "our DFT code", "energy_above_hull_meV_per_atom": 0, "magnetic_order": "none"}, "run_times": {"this_property": ["Our DFT code, r²SCAN single point with Bader charges (8 atoms, 972 k-points): 19 s on 4 vCPUs (AMD EPYC)."]}}